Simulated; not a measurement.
{"formula": "LiTa3Ir4Sb4", "space_group": "I-42m", "property": "orbital make-up of the electronic states", "method": {"name": "r²SCAN, with Löwdin's projections of the states", "program": "our DFT code", "known_error": "In our tests on 61 crystals, our DFT code and VASP agreed within 0.05 eV on a centre and 1 point on a share nine times in ten, but another choice of orbitals often changes a share by 10 to 60% of itself, and typically moves a centre by 0.1 eV, or by 0.3 for an early metal's d and 0.7 for a metal's p."}, "notes": ["Our DFT code projects the states on free atoms' orbitals, made orthogonal by Löwdin's method, and our own script averages over energy, so counts and shares are approximate.", "A shell's centre is the mean energy of the middle 80% of its filled states, over all its element's atoms, and its marks are the means around their 10% and 90% points. Its count includes its share of the bonds, so a formally empty shell has one too.", "Energies are from the valence-band top, and states are counted down to −12 eV, or −17 for Ta 5d, Sb 5s and Sb 5p. A shell may have gaps between its marks, so its centre is a mean and needn't be a level. Weight in a distant band can pull a mark far out, and the centre too.", "The shares of the highest filled and the lowest empty state are means over any states that are degenerate with them. Those within 0.3 eV can differ, since a flatter band nearby can outweigh that state.", "The rest of the states lies in shells that aren't named, such as most elements' outer s, or in no orbital, as between the atoms. Most metals' empty p shells aren't projected on, so their neighbours' counts and shares take in part of that weight.", "These states are calculated without spin–orbit coupling, which would split Ir 5d, Sb 5p and Ta 5d."], "caution": "The crystal's structure or ground state is in some doubt; see the notes after the results.", "values": {"filled_shells": {"Ta 5d": {"electrons_per_atom": 3.9, "centre_eV": -2.6, "lower_mark_eV": -5.9, "upper_mark_eV": -0.5}, "Ir 5d": {"electrons_per_atom": 8.1, "centre_eV": -3.18, "lower_mark_eV": -5.1, "upper_mark_eV": -1.3}, "Sb 5s": {"electrons_per_atom": 1.5, "centre_eV": -10.14, "lower_mark_eV": -11.1, "upper_mark_eV": -5.3}, "Sb 5p": {"electrons_per_atom": 3.6, "centre_eV": -3.71, "lower_mark_eV": -6.1, "upper_mark_eV": -0.7}}, "shares_within_0.3_eV_of_the_valence_band_top_percent": {"Ta 5d": 32, "Ir 5d": 29, "Sb 5p": 28, "Sb 5s": 1, "the rest": 10}, "shares_within_0.3_eV_of_the_conduction_band_bottom_percent": {"Ta 5d": 86, "Ir 5d": 6, "Sb 5p": 3, "Sb 5s": 2, "the rest": 4}, "shares_of_the_highest_filled_state_percent": {"Ta 5d": 38, "Sb 5p": 33, "Ir 5d": 19, "the rest": 10}, "shares_of_the_lowest_empty_state_percent": {"Ta 5d": 91, "Ir 5d": 5, "Sb 5s": 1, "the rest": 3}}, "structure": {"cell": {"a": 6.209, "c": 12.307}, "sites": [["Li", "2a", 0, 0, 0], ["Ta", "2b", 0, 0, 0.5], ["Ta", "4d", 0, 0.5, 0.25], ["Ir", "8i", 0.2335, 0.2335, 0.3684], ["Sb", "4c", 0, 0.5, 0], ["Sb", "4e", 0, 0, 0.2357]], "relaxed_in": "r²SCAN", "starting_structure": "a calculated one from the Open Quantum Materials Database"}, "ground_state": {"method": "r²SCAN", "program": "our DFT code", "energy_above_hull_meV_per_atom": 0, "magnetic_order": "none"}, "notes_on_the_results": {"notes": ["The remaining notes are on the crystal's structure and ground state.", "Without spin–orbit coupling, a narrow gap in r²SCAN of a compound of Sb, Te, Hg or Tl can be too wide as well as too narrow."]}, "run_times": {"this_property": ["Our DFT code, r²SCAN single point with density of states (12 atoms, 6×6×6 k-mesh, 10×10×10 k-mesh for the density of states): 53 s on 16 vCPUs (Intel Xeon)."]}}